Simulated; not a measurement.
{"formula": "Li2Ti6O13", "space_group": "C2/m", "property": "point defect", "of": {"defect": "F on O's site", "site": ["O", "4i", 0.1584, 0, 0.9049]}, "method": {"name": "HSE06 supercell at one k-point, with the atoms held where r²SCAN left them after a search in PBEsol, and corrected for its size", "program": "VASP 6.6.1, with our DFT code for the band gap and the permittivities, and pydefect 0.10.1 for the correction"}, "notes": ["Only the nearest neighbours are listed, so longer bonds may be left out.", "In such a compound of Ti, HSE06's gap may be too wide as well as too narrow, and the levels' depths err with it.", "The remaining notes are on the crystal's structure and ground state.", "In a wide-gap oxide of Ti, V, Nb, Ta, Mo or W, the gap in r²SCAN is typically 0 to 15% below the measured edge of absorption, by our tests."], "caution": "Some of these results are doubtful; see the notes after them.", "structure": {"cell": {"a": 15.377, "b": 3.743, "c": 9.163, "beta": 99.5}, "sites": [["Li", "4i", 0.049, 0, 0.7527], ["Ti", "4i", 0.115, 0, 0.0939], ["Ti", "4i", 0.167, 0, 0.4354], ["Ti", "4i", 0.2295, 0, 0.7711], ["O", "2a", 0, 0, 0], ["O", "4i", 0.0736, 0, 0.2879], ["O", "4i", 0.1292, 0, 0.6129], ["O", "4i", 0.1584, 0, 0.9049], ["O", "4i", 0.2389, 0, 0.2432], ["O", "4i", 0.2958, 0, 0.5725], ["O", "4i", 0.3531, 0, 0.8878]], "relaxed_in": "r²SCAN", "starting_structure": "a measured one from the Crystallography Open Database"}, "values": {"host_band_gap_eV": 4.63, "stable_charges": [1, 0], "further_charges_may_be_stable": true, "transition_levels": [{"charges": "+1/0", "above_valence_band_eV": 3.93, "below_conduction_band_eV": 0.7}]}, "ground_state": {"method": "r²SCAN", "program": "our DFT code", "energy_above_hull_meV_per_atom": 27, "magnetic_order": "none"}, "notes_on_the_results": {"notes": ["Charges from +1 to −1 were calculated, in a supercell of 63 atoms whose images lie 9.5 Å apart. There, at one mean-value k-point, away from Γ, VASP relaxed 13 defect structures with PBEsol, and then, with r²SCAN, the best at each charge that the defect held. A relaxation stops, often at its first step in the second functional, once it is predicted to gain under 4 meV more in the first or 8 meV in the second, and that gain is counted. One that runs out of steps may have up to 50 meV left. The size correction (after Kumagai and Oba) uses a static permittivity of 15 to 43 by axis. Of three sites it is on the one that is lowest at a charge of +1, by 0.15 and 0.41 eV in PBEsol. Its other charges were started only there, and on another site its levels may differ. Of the seven sites that O has, only three were calculated.", "VASP then ran HSE06 on two of the defect's structures and on the perfect cell, with the atoms held. Those are the states that were stable in r²SCAN or might become so, and the hybrid hasn't tested any other charge. The valence-band top is the perfect cell's highest level, moved by r²SCAN's step from its k-point to the true top, and the gap of 4.6 eV is HSE06's by our DFT code.", "As the Fermi level rises through the gap, the defect's charge goes from +1 to 0. (+1/0) lies 3.93 eV above the valence-band top and 0.70 eV below the conduction-band bottom. No negative state was found to be stable in the gap (but no starting structure put a second electron into the first one's distortion).", "Counting from the valence-band top, the study from r²SCAN's energies, in the same gap, has (+1/0) at 3.87 eV. That study's energy at a charge of 0 isn't plain r²SCAN's, whose self-interaction tends to spread a carrier. The trapped electron's energy is taken from its orbital, as calculated in the same structure without that carrier.", "At a charge of +1, it has 2 Ti at 1.95 to 2.15 Å and 1 Li at 2.01 Å, where O had 2 Ti at 1.77 to 1.96 Å and 1 Li at 2.00 Å. At a charge of 0, with one unpaired electron and 86% of the atoms' spin on one Ti, it has 1 Li at 1.95 Å and 2 Ti at 2.00 to 2.08 Å, where O had 2 Ti at 1.77 to 1.96 Å and 1 Li at 2.00 Å.", "With self-interaction taken out, the study in r²SCAN traps an electron 0.76 eV from the conduction-band bottom, at a charge of 0. Methods can differ by half an eV or more on such a carrier, even on one structure.", "At a charge of −1 the extra electrons spread widely from each of the search's usual starting structures that settled in PBEsol, whose conduction band lies too low. So four distorted starting structures were relaxed again at a k-point where that band lies 0.06 eV higher. None gave a settled structure with those electrons localised in the gap. A DX centre isn't ruled out."], "on_the_method": {"known_error": "Twenty donors' levels were 0.13 eV from measured ones on average, but the eight deeper than 0.1 eV were 0.3 off and the worst 1.2."}}, "run_times": {"this_property": ["Our DFT code, r²SCAN single point (21 atoms, 36 k-points): 12 s on 4 vCPUs (Intel Xeon).", "Our DFT code, HSE06 single point with band energies (21 atoms, 25 k-points, bands at 5 k-points): 92 s on 16 vCPUs (Intel Xeon).", "Our DFT code, r²SCAN single point with band energies (21 atoms, 80 k-points, bands at 4 k-points): 22 s on 4 vCPUs (Intel Xeon).", "Our DFT code, r²SCAN DFPT Γ-point phonons, permittivity and Born charges with their ground state (21 atoms, 36 k-points, further k-points of its own for the field's response): 48 s on 16 vCPUs (AMD EPYC).", "pydefect, finite-size charge corrections, 20 runs: 2 to 4 s each on 4 vCPUs, summing to 49 s.", "Its runs, timed or not, include those on the perfect crystal, and the semilocal search for the defect's structures."]}}